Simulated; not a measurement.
{"formula": "Zr2PtAl3", "space_group": "R-3m", "property": "magnetic ground state among collinear orders", "method": {"name": "r²SCAN", "program": "dft", "known_error": "On metals with no moment on V to Ni or in an f shell in our tests, it told rightly whether a magnet has a net moment or is an antiferromagnet in 4 of 7, gave moments to 7 of 18 that have no magnetic order, and made weak magnets' moments several times too large. Its competing phases and elements may have used one too. Put on one zero, their energies agreed within 0.13 meV per atom in nine of ten, but about one magnetic run in fifty ended in another state."}, "notes": ["The moments are spins alone, and a site's is that within a sphere whose radius is about 0.4 of its atom's shortest bond.", "The values with spin–orbit coupling rest on a further run, with no atom moved and the spins started along c. All the others leave it out."], "caution": "Some of these results are doubtful; see the notes after them.", "structure": {"cell": {"a": 5.313, "c": 12.693}, "sites": [["Zr", "6c", 0, 0, 0.3742], ["Pt", "3a", 0, 0, 0], ["Al", "9d", 0.5, 0, 0.5]], "relaxed_in": "r²SCAN", "starting_structure": "a calculated one from the Alexandria database"}, "values": {"magnetic_order": "antiferromagnetic", "kind_of_order_is_decided_in_this_method": true, "net_moment_μB_per_formula_unit": 0.0, "site_moments_μB": {"Zr": [0.33, -0.33], "Pt": [0.14, -0.14]}, "with_spin_orbit": {"sizes_of_spin_moments_μB": {"Zr": 0.32}}, "without_it_on_the_same_k_points": {"sizes_of_spin_moments_μB": {"Zr": 0.34}}, "list_of_orders": [{"order": "the ground state's order (spins opposed in all of the Zr–Zr pairs at 3.18 Å and none at 3.24 Å)", "energy_meV_per_magnetic_atom": -12.4}, {"order": "spins opposed in all of the Zr–Zr pairs at 3.18 Å and 1/3 at 3.24 Å (0.2 μB on Zr)", "energy_meV_per_magnetic_atom": -2.4}, {"order": "no moments", "energy_meV_per_magnetic_atom": 0}]}, "ground_state": {"method": "r²SCAN", "program": "dft", "energy_above_hull_meV_per_atom": 0}, "notes_on_the_results": {"notes": ["A first run with spin–orbit coupling lost most or all of the spin moments, or their order. So the values with the coupling are from a repeat from larger moments, which ended with a free energy 2.3 meV per atom lower. The first runs, with the coupling and without it, were on the DFT code, and the repeats on 0.2.0.", "By their coarse meshes of k-points, the list's energies can be several meV off.", "Spins are opposed in all of the Zr–Zr pairs at 3.19 Å and in none at 3.24 Å. The spins form (001) layers 1.0 to 3.2 Å apart, two up and two down. Only some starts reach its moments, and DFT often gives such a metal moments that the real one lacks, so this one's may not be real.", "This is the lowest state found from ten collinear starts. The list's distances and energies, per Zr, are from rougher runs with fewer k-points, on the structure relaxed from parallel spins. With the two compared states relaxed and with the full k-points, this state lies 10.3 meV per Zr below the state without moments."]}}